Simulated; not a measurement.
{"formula": "Ba2MgUSe5", "space_group": "Cmc2_1", "property": "Bader charges", "method": {"name": "r²SCAN+rVV10, with Bader's analysis of the density", "program": "our DFT code", "known_error": "In our tests on over 100 crystals, our DFT code's and VASP's mean charges of an element differed by 0.01 e in the median, and by about 0.3 e at most, in perchlorates, where our DFT code's match a calculation with all the electrons."}, "notes": ["Sites are numbered by element in the order of the structure's list, and are given only where an element's atoms differ by 0.05 e or more.", "A Bader charge is not an oxidation state: in a salt it's usually smaller, and in an alloy it also counts how the atoms share the space.", "Our own script averages the atoms' charges, and gives any maximum of the density on a bond between two like atoms of a non-metal or metalloid to those atoms.", "The values leave out spin–orbit coupling.", "The remaining notes are on the crystal's structure and ground state.", "A partly filled 5f shell has several states in r²SCAN, and a calculation can end in one that is up to 0.1 eV per atom above the lowest, with another gap and another ranking of the magnetic orders.", "The ground state's moments on uranium are the spins alone, without the orbital moments that spin–orbit coupling brings. The real moments on uranium, and their order, may be quite different, or they may vanish.", "r²SCAN puts the filled 5f levels of uranium too high and the empty ones too low, so the real gap may be much wider than r²SCAN's.", "r²SCAN+rVV10 can choose the wrong magnetic order, or give one to a crystal that really has none."], "values": {"mean_charges_e": {"Ba": 1.46, "Mg": 1.64, "U": 1.96, "Se": -1.3}, "charges_of_unlike_sites_e": {"Se1": -1.38, "Se2": -1.18, "Se3": -1.29, "Se4": -1.23, "Se5": -1.44}, "mean_basin_volumes_Å3": {"Ba": 27.2, "Mg": 6.7, "U": 21.1, "Se": 36.9}}, "structure": {"cell": {"a": 4.357, "b": 18.408, "c": 13.296}, "sites": [["Ba", "4a", 0, 0.1084, 0], ["Ba", "4a", 0, 0.1272, 0.3746], ["Mg", "4a", 0, 0.4497, 0.2421], ["U", "4a", 0, 0.2079, 0.6704], ["Se", "4a", 0, 0.0552, 0.6398], ["Se", "4a", 0, 0.2872, 0.0303], ["Se", "4a", 0, 0.3097, 0.3135], ["Se", "4a", 0, 0.3576, 0.6842], ["Se", "4a", 0, 0.4961, 0.9134]], "relaxed_in": "r²SCAN+rVV10", "starting_structure": "a calculated one from the Alexandria database"}, "ground_state": {"method": "r²SCAN+rVV10", "program": "our DFT code", "energy_above_hull_meV_per_atom": 22, "magnetic_order": "antiferromagnetic"}, "run_times": {"this_property": ["Our DFT code, r²SCAN+rVV10 single point with Bader charges (36 atoms, 48 k-points, spin-polarised): 27 min on 32 vCPUs (Intel Xeon)."]}}